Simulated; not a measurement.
{"formula": "BaTbAgTe3", "space_group": "Cmcm", "property": "band gap", "method": {"name": "HSE06, without phonons or spin–orbit coupling, but for the values that name the coupling", "program": "our DFT code", "known_error": "In our tests on 80 compounds of Cu or Ag, HSE06 missed the measured gap by 0.35 eV on average, and was usually too narrow."}, "notes": ["Real 4f levels can lie within the gap, and absorb light below it.", "Coordinates of k are in the reciprocal axes of the conventional cell.", "The remaining notes are on the crystal's structure and ground state.", "Tb is calculated as trivalent, with its 4f electrons held in the core, so their moment and levels are left out. Its PAW file is pslibrary's, regenerated with an added f projector that was set by agreement with VASP.", "The ground state's values with spin–orbit coupling are our DFT code's without it, plus the changes that VASP finds in r²SCAN, since our DFT code can't add it with our PAW files that hold 4f electrons in the core."], "caution": "The crystal's structure or ground state is in some doubt; see the notes after the results.", "values": {"band_gap_eV": 1.31, "gap_type": "indirect", "valence_top_at": "Γ", "conduction_bottom_at": "zone-boundary point k = (0, 1, 0)", "least_direct_gap_eV": 1.62, "least_direct_gap_at": "zone-boundary point k = (0, 1, 0)", "band_gap_with_spin_orbit_eV": 1.07, "least_direct_gap_with_spin_orbit_eV": 1.43}, "structure": {"cell": {"a": 4.503, "b": 14.973, "c": 11.418}, "sites": [["Ag", "4c", 0, 0.4686, 0.25], ["Ba", "4c", 0, 0.755, 0.25], ["Tb", "4a", 0, 0, 0], ["Te", "4c", 0, 0.0799, 0.25], ["Te", "8f", 0, 0.3606, 0.0515]], "relaxed_in": "r²SCAN+rVV10", "starting_structure": "a calculated one from the Open Quantum Materials Database"}, "ground_state": {"method": "r²SCAN+rVV10", "program": "our DFT code", "energy_above_hull_meV_per_atom": 0, "band_gap_eV": 0.97, "band_gap_with_spin_orbit_eV": 0.73, "magnetic_order_without_4f_moments": "none"}, "notes_on_the_results": {"notes": ["The gap with spin–orbit coupling is HSE06's, less the 0.24 eV that the coupling takes from the gap in VASP's r²SCAN on this structure. That is only an estimate, and may be too wide, since VASP's band edges weren't searched for. The least direct gap with it is estimated in the same way. The coupling can't be added in our DFT code, since our PAW files with 4f electrons in the core are only scalar-relativistic.", "The remaining notes are on the crystal's structure and ground state.", "The ground state's band edges weren't searched for again with spin–orbit coupling, so its gap with that may be too wide."]}, "run_times": {"this_property": ["Our DFT code, HSE06 single point with band energies (12 atoms, 48 k-points, bands at 1 k-point): 1.8 min on 32 vCPUs (AMD EPYC).", "Our DFT code, HSE06 single point (12 atoms, 48 k-points): 75 s on 32 vCPUs (AMD EPYC).", "Together these used 98 vCPU-minutes."]}}